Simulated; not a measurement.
{"formula": "CoAu2F8", "space_group": "P2_1/c", "property": "effective masses", "method": {"name": "r²SCAN+U without spin–orbit coupling or phonons, as the bare bands' conductivity masses, averaged over each edge's carriers at 300 K", "program": "The DFT code and BoltzTraP2 26.3.1"}, "notes": ["A carrier's mass is the harmonic mean over directions.", "The distance to the next band is the least at one k-point, among the states within 0.1 eV of the edge.", "Spin–orbit coupling on its heavy atoms can change the masses markedly.", "The moments are held in their order, which a real crystal may have lost at 300 K. Another order, even of nearly the same energy, can halve or double a heavy mass.", "Values are capped at 50 mₑ. A heavier mass is only rough, and the interpolation's noise can make it far too light.", "These masses can depend strongly on the U, and with the same U two codes differed by a quarter in one of our tests. Real carriers in such a crystal may hop as small polarons, which are left out.", "Coordinates of k are in the reciprocal axes of the conventional cell.", "The remaining notes are on the crystal's structure and ground state.", "In our tests on five chlorides and bromides, the gap in r²SCAN with a U was up to 1.5 eV too narrow. We have tested no fluoride, whose gap may be several eV too narrow.", "r²SCAN+U can choose the wrong magnetic order, or give one to a crystal that really has none."], "caution": "Some of these results are doubtful; see the notes after them.", "structure": {"cell": {"a": 5.547, "b": 5.492, "c": 10.781, "beta": 110.3}, "sites": [["Co", "2a", 0, 0, 0], ["Au", "4e", 0.368, 0.2063, 0.3384], ["F", "4e", 0.0664, 0.1032, 0.1919], ["F", "4e", 0.1663, 0.2049, 0.4568], ["F", "4e", 0.3282, 0.692, 0.516], ["F", "4e", 0.4353, 0.701, 0.2757]], "relaxed_in": "r²SCAN+U (U = 2.3 eV on Co)", "starting_structure": "a guess, made by putting other elements into another crystal's structure, and relaxing or resizing it with learned potentials"}, "values": {"electron_mass_mₑ": 2.0, "electron_masses_by_direction_mₑ": {"at 26° from [101]": 0.95, "at 11° from [10−1]": 2.1, "along b": "over 50"}, "electron_density_of_states_mass_mₑ": 6.1, "effective_density_of_conduction_states_at_300_K_per_cm3": 3.8e+20, "conduction_bottom_at": "zone-boundary point k = (0.5, 0, 0)", "distance_to_the_next_conduction_band_of_its_spin_eV": 0.0, "hole_mass_mₑ": "over 50", "hole_masses_by_direction_mₑ": {"along a": 44, "along b": "over 50", "normal to the ab plane": "over 50"}, "hole_density_of_states_mass_mₑ": 21, "effective_density_of_valence_states_at_300_K_per_cm3": 2.3e+21, "valence_top_at": "zone-boundary point k = (0.5, 0.5, 0)", "distance_to_the_next_valence_band_of_its_spin_eV": 0.08}, "ground_state": {"method": "r²SCAN+U", "program": "dft", "energy_above_hull_meV_per_atom": 0, "magnetic_order": "antiferromagnetic"}, "notes_on_the_results": {"notes": ["The conduction band comes within 0.02 eV of its bottom at the zone-boundary point k = (0.5, 0.5, 0) too.", "Electrons, whose edge lies at the zone-boundary point k = (0.5, 0, 0): 0.95 mₑ at 26° from [101], 2.14 at 11° from [10−1] and 170 along b, with a harmonic mean of 1.97. Their band comes within 0.02 eV of that edge at the zone-boundary point k = (0.5, 0.5, 0), where the gap counts as direct. Their density-of-states mass, with all bands and valleys, is 6.15 mₑ. At the edge's own wavevector, the next band of its spin lies 0.02 eV higher. Among the states within 0.1 eV of the edge, that vertical distance falls to zero.", "Holes, whose edge lies at the zone-boundary point k = (0.5, 0.5, 0): 43.9 mₑ along a, 150 along b and 310 normal to the ab plane, with a harmonic mean of 92. Their density-of-states mass, with all bands and valleys, is 20.5 mₑ. At the edge's own wavevector, the next band of its spin lies 0.12 eV lower. Among the states within 0.1 eV of the edge, that vertical distance falls to about 0.08 eV."], "on_the_method": {"known_error": "We have no test on magnets or on bands as narrow as its holes', whose masses depend strongly on the functional and the U, and whose real carriers often hop as small polarons."}}, "run_times": {"this_property": ["r²SCAN+U single point with band energies, 6 runs (22 atoms, 140 k-points, spin-polarised): from 28 s (bands at 2 k-points) to 2.0 min (bands at 320 k-points) on 16 vCPUs (AMD EPYC), summing to 6.2 min.", "BoltzTraP2, band interpolation and Boltzmann transport (22 atoms, 14 bands, 619 irreducible k-points): 12 s on 4 vCPUs (AMD EPYC).", "Together these used 1.7 vCPU-hours."]}}